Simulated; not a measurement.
{"formula": "BiVO4", "space_group": "I4_1/amd", "property": "relaxed structure and ground state", "method": {"name": "r²SCAN+rVV10", "program": "dft", "spin_orbit_shift_from": {"band gap": "r²SCAN+rVV10+SOC", "formation energy": "r²SCAN+rVV10+SOC"}, "in_general": "The crystal is relaxed with density functional theory in a plane-wave PAW code, using r²SCAN+rVV10, with spin. That is r²SCAN, a meta-GGA functional, with the nonlocal rVV10 term for dispersion forces. DFT starts from a learned potential's guess (PET-MAD or PET-OMat) where that lies near the starting structure, and from the starting structure too where the guess goes far. A few collinear magnetic orders are tried wherever a moment survives, and the relaxation keeps the starting symmetry unless such an order lowers it. All this is at 0 K, for perfectly ordered crystals, without zero-point energy, spin–orbit coupling or a Hubbard U."}, "values": {"volume_Å3_per_atom": 14.17, "density_g_per_cm3": 6.33, "formation_energy_eV_per_atom": -2.155, "cohesive_energy_eV_per_atom": 5.3, "band_gap_eV": 2.8, "least_direct_gap_eV": 2.8, "formation_energy_with_spin_orbit_eV_per_atom": -2.061, "band_gap_with_spin_orbit_eV": 2.6, "magnetic_order": "none"}, "structure": {"origin_choice": 2, "cell": {"a": 7.271, "c": 6.434}, "sites": [["Bi", "4a", 0, 0.75, 0.125], ["V", "4b", 0, 0.25, 0.375], ["O", "16h", 0, 0.0683, 0.2058]], "relaxed_in": "r²SCAN+rVV10", "starting_structure": "a measured one from the Crystallography Open Database", "before_relaxation": {"space_group": "I4_1/amd", "origin_choice": 2, "cell": {"a": 7.303, "c": 6.584}, "sites": [["Bi", "4a", 0, 0.75, 0.125], ["V", "4b", 0, 0.25, 0.375], ["O", "16h", 0, 0.072, 0.208]]}}, "measured": ["Measured at an unlisted temperature: a = 7.303 Å and c = 6.584 Å (Neues Jahrbuch für Mineralogie, Monatshefte, page 151, 1981; COD 9011741). The relaxed volume is 3.1% smaller. In the measured cell, the relaxed fractional coordinates put every atom within 0.04 Å of its measured place."], "notes_on_the_results": {"notes": ["Relaxed BiVO₄: space group I4_1/amd, 12 atoms in the primitive cell, 14.17 Å³ per atom, 6.33 g/cm³", "Neighbours: Bi has 8 O (4 at 2.37 and 4 at 2.51 Å) [distorted BiO₈ triangular dodecahedron]. V has 4 O at 1.71 Å [VO₄ tetrahedron, angles 101 to 114°]. O has 1 V at 1.71 Å and 2 Bi at 2.37 and 2.51 Å. The shortest Bi–V distance is 3.22 Å, Bi–Bi 3.98 Å and V–V 3.98 Å.", "Formation energy: −2.155 eV per atom, from rhombohedral Bi (space group R-3m), bcc V (space group Im-3m) and O₂ molecules.", "Magnetism: no moments survive from a start with parallel spins.", "Band gap (r²SCAN+rVV10): 2.80 eV, direct, at a point near k = (0.02, 0, 0.66). Here k is in the reciprocal axes of the conventional cell.", "Band gap in r²SCAN+rVV10, with spin–orbit coupling: 2.60 eV, against 2.80 eV without it. With it the gap is direct, or nearly so.", "In r²SCAN+rVV10 the coupling raises the formation energy by 0.094 eV per atom, to −2.061."]}, "run_times": {"this_calculation": ["r²SCAN+rVV10 single point, 3 runs (12 atoms): from 5 s (32 k-points) to 11 s (4×4×4 k-mesh, spin-polarised) on 4 vCPUs, summing to 23 s.", "r²SCAN+rVV10 relaxation (12 atoms, 4×4×4 k-mesh, 6 steps): 14 s on 4 vCPUs (Intel Xeon).", "r²SCAN+rVV10 single point with band energies, 3 runs (12 atoms, 4×4×4 k-mesh): from 7 s (bands at 17 k-points) to 19 s (bands at 61 k-points) on 4 vCPUs, summing to 34 s.", "r²SCAN+rVV10+SOC single point with band energies, 2 runs (12 atoms, 32 k-points): 15 s (with a search for the band edges over many further k-points) and 16 s (bands at 13 k-points) on 16 vCPUs.", "Together these used 13 vCPU-minutes."]}}